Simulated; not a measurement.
{"formula": "InSbO3", "space_group": "R-3", "property": "refractive index and optical absorption", "method": {"name": "r²SCAN+rVV10 by independent particles, moved to HSE06's gap, without excitons, local fields, phonons or spin–orbit coupling", "program": "dft", "known_error": "In our tests on 54 crystals with direct gaps over 1.2 eV, it missed the refractive index measured below the gap by 3% on average, while Abbe numbers were about a quarter too high, and absorption near the edge was often only half the measured."}, "notes": ["Local fields would lower the index and the absorption most for light polarised perpendicular to its layers. In our tests on four layered semiconductors, that index less the one within the layers was 0.2 to 0.6 too high, so a large birefringence may be half the real one, and a small one many times too small or of the wrong sign. If p, d or f levels of Sb form a band edge, spin–orbit coupling mixes them, which can brighten a weak or forbidden transition, though not one that parity forbids, and can shrink the spread between polarisations.", "Coordinates of k are in the reciprocal axes of the conventional cell.", "The remaining notes are on the crystal's structure and ground state.", "The gap in r²SCAN+rVV10 is typically 20 to 30% too narrow, by our tests."], "structure": {"cell": {"a": 5.366, "c": 20.01}, "sites": [["In", "6c", 0, 0, 0.1667], ["Sb", "6c", 0, 0, 0.3951], ["O", "18f", -0.0005, 0.3254, 0.4412]], "relaxed_in": "r²SCAN+rVV10", "starting_structure": "a calculated one from the Open Quantum Materials Database"}, "values": {"refractive_index_at_long_wavelengths": 1.99, "electronic_permittivity": 3.95, "refractive_index_at_589_nm": 2.05, "refractive_index_at_589_nm_by_polarisation": {"across c": 2.09, "along c": 1.97}, "birefringence_at_long_wavelengths": 0.115, "birefringence_at_589_nm": 0.125, "abbe_number": 21, "onset_of_direct_absorption_at_1_per_μm_eV": 4.27, "onset_above_band_gap_eV": 0.06, "onset_of_direct_absorption_at_10_per_μm_eV": 4.35, "direct_absorption_at_589_nm_per_μm": 0, "efficiency_of_an_ideal_solar_cell_0.5_μm_thick_by_direct_absorption_percent": 0.0}, "ground_state": {"method": "r²SCAN+rVV10", "program": "dft", "energy_above_hull_meV_per_atom": 59, "magnetic_order": "none"}, "notes_on_the_results": {"notes": ["Every transition is moved up by 0.78 eV, which makes the least direct gap 4.27 eV, as in HSE06. The band gap in HSE06 is 4.22 eV, and without phonons nothing is absorbed between the two.", "The transition across r²SCAN+rVV10's least direct gap, at a point near k = (0.59, −0.28, 0.69), is weak: its Kane energy 2|p|²/m is 0.79 eV, as a mean over polarisations (1.2 across c and 0.03 along c). The first transition at that point whose mean Kane energy is 1 eV or more lies 0.91 eV higher. But absorption is strong just above that gap, so the transition across the least direct gap doesn't describe the edge.", "Some polarisation reaches 1 per μm at 4.27 eV, and at 4.37 eV all of them do, a spread of 0.10 eV. By axis, it is first reached at 4.27 eV across c and 4.37 eV along c.", "Up to 11 eV, the mean ε₂, smoothed by 0.1 eV, has peaks of 3.4 at 4.7 eV, 4.9 at 5.7 eV and 3.7 at 8.8 eV.", "The onsets share the error of HSE06's gap. In our tests on crystals other than halides to which it gave 4 to 6 eV, HSE06 missed 14 measured band gaps by 0.4 eV on average, nearly always too narrow, and 28 edges of absorption by as much, either way."]}, "run_times": {"this_property": ["HSE06 single point with band energies (10 atoms, 32 k-points, bands at 5 k-points): 12 s on 16 vCPUs (AMD EPYC).", "r²SCAN+rVV10 single point with independent-particle optics (10 atoms, 108 k-points, 81 bands, k·p interpolation between the k-points): 34 s on 4 vCPUs (AMD EPYC).", "r²SCAN+rVV10 single point with independent-particle optics (10 atoms, 108 k-points, 1 k-point for the optics, 18 empty bands): 17 s on 4 vCPUs (AMD EPYC).", "Together these used 6.6 vCPU-minutes."]}}